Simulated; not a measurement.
{"formula": "Li5ReO6", "space_group": "C2/m", "property": "point defect", "of": {"defect": "interstitial O"}, "method": {"name": "HSE06 supercell at one k-point, with the atoms held where r²SCAN left them after a search in PBEsol, and corrected for its size", "program": "VASP 6.6.1, with our DFT code for the band gap and the permittivities, and pydefect 0.10.1 for the correction"}, "notes": ["Charges from +4 to −2 were calculated, in a supercell of 96 atoms whose images lie 10.0 Å apart. There, at one mean-value k-point, away from Γ, VASP relaxed 23 defect structures with PBEsol, and then, with r²SCAN, the best at each charge that the defect held. A relaxation stops, often at its first step in the second functional, once it is predicted to gain under 4 meV more in the first or 8 meV in the second, and that gain is counted. One that runs out of steps may have up to 50 meV left. The size correction (after Kumagai and Oba) uses a static permittivity of 18 to 25 by axis.", "Only its likeliest places were calculated, so a lower one may have been missed.", "The remaining notes are on the crystal's structure and ground state.", "The gap in r²SCAN is typically 20 to 30% too narrow, by our tests."], "caution": "Some of these results are doubtful; see the notes after them.", "structure": {"cell": {"a": 5.029, "b": 8.676, "c": 4.997, "beta": 110.03}, "sites": [["Li", "2a", 0, 0, 0], ["Li", "4g", 0, 0.3233, 0], ["Li", "4h", 0, 0.1663, 0.5], ["Re", "2d", 0, 0.5, 0.5], ["O", "4i", 0.2717, 0, 0.7266], ["O", "8j", 0.2304, 0.3468, 0.734]], "relaxed_in": "r²SCAN", "starting_structure": "a measured one from the Crystallography Open Database"}, "values": {"stable_charges": null, "transition_levels": null}, "ground_state": {"method": "r²SCAN", "program": "our DFT code", "energy_above_hull_meV_per_atom": 0, "magnetic_order": "none"}, "notes_on_the_results": {"notes": ["VASP then ran HSE06 on five of the defect's structures and on the perfect cell, with the atoms held. Those are the states that were stable in r²SCAN or might become so, and the hybrid hasn't tested any other charge. The valence-band top is the perfect cell's highest level, moved by r²SCAN's step from its k-point to the true top, and the gap of 3.6 eV is HSE06's by our DFT code. These values leave out spin–orbit coupling, which narrows the ground state's gap by 0.08 eV.", "Its levels in HSE06 aren't settled, since not every run finished soundly.", "Counting from the valence-band top, the study from r²SCAN's energies, in the same gap, has (+4/+3) at 0.31 eV; (+3/+2) at 0.63 eV; (+2/+1) at 0.82 eV; (+1/0) at 2.23 eV.", "These further numbers aren't settled. By HSE06's own states, at +4, +3, +1 and 0, (+3/+1) lies 0.71 eV above the valence-band top, and (+1/0) lies 1.36 eV below the conduction-band bottom."], "on_the_method": {"known_error": "This sort of defect wasn't checked systematically, but donors' levels deeper than 0.1 eV were 0.3 eV from measured ones on average, and anion vacancies' 0.5 eV."}}, "run_times": {"this_property": ["Our DFT code, r²SCAN single point (12 atoms, 100 k-points): 5 s on 4 vCPUs (AMD EPYC).", "Our DFT code, HSE06 single point with band energies (12 atoms, 100 k-points, bands at 6 k-points): 57 s on 16 vCPUs (Intel Xeon).", "Our DFT code, r²SCAN single point with band energies (12 atoms, 6×6×6 k-mesh, bands at 4 k-points): 5 s on 4 vCPUs (AMD EPYC).", "Our DFT code, r²SCAN DFPT Γ-point phonons, permittivity and Born charges with their ground state (12 atoms, 135 k-points, further k-points of its own for the field's response): 17 s on 16 vCPUs (AMD EPYC).", "pydefect, finite-size charge corrections, 26 runs: 2 to 3 s each on 4 vCPUs, summing to 68 s.", "Its runs, timed or not, include those on the perfect crystal, and the semilocal search for the defect's structures."]}}